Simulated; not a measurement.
{"property": "XPS core-level shifts at a defect", "host": "4H-SiC", "formula": "SiC", "space_group": "P6_3mc", "defect": "Mg on a site of Si", "symbol": "Mg_Si(-2)", "charge": -2, "series": ["Core-level shifts of the host's atoms around a guest on a site of Si in 4H-SiC"], "method": "Every value is calculated by DFT, and not measured, in the plane-wave PAW program VASP 6.6.1. The cell has 160 sites, on a lattice from r²SCAN in our DFT code, with one mean-value k-point, a cutoff of 410 eV and the PAW files C, Mg_GW and Si_GW. The start is the lowest state of this charge in an earlier search of many sites, shapes and spins, in r²SCAN and HSE06. Its relaxation is in the meta-GGA r²SCAN, as a closed shell. That state's bonds, charges and core levels are used to choose at most three atoms, within 5.5 Å of the defect. On that structure, r²SCAN, the screened hybrid HSE06 and the GGA PBEsol give each one's binding energy as the difference of two total energies (ΔSCF), without and with a whole core hole. Its electron leaves the cell, the valence electrons relax, and the atoms and the other core electrons are held. The hole has no spin, and there is no spin–orbit coupling. Such an energy holds a constant of the PAW file, so only its shift is given, from a reference in the same supercell. Our own code aligns each cell with the perfect one by its far atoms' core levels, and takes out the potential of a charged defect's images, as Kumagai and Oba's point charges (Phys. Rev. B 89, 195205) in the crystal's calculated static permittivity. Bader charges are from critic2, with the smooth valence density summed in the whole density's basins, so they can differ from all-electron ones. The warm-ups start from neutral atoms' density, which in a charged cell draws a harmless warning from VASP's mixer (BRMIX).", "definitions": "A positive shift is to a higher binding energy. It's that between two peaks of one sample, with one Fermi level, in the limit of few defects. A defect that moves the Fermi level also moves all the peaks together, which isn't counted. A charged defect's own potential is counted, with no screening by free carriers or by a nearby defect of the other sign. The initial-state part is from the Kohn–Sham core level in the ground state, and the screening part is the rest, which is negative where the electrons screen the hole better than at the reference. The final state is the one that an SCF with a closed shell reached, and there are no satellites, widths or intensities. Few atoms lie beside a dilute defect, so a shift doesn't show that its peak could be seen. A small v is a vacancy.", "lab_check": "This method missed its lab check, whose mark was a mean miss of 25%. On 36 shifts of a host's atom with one or two known bonds changed, r²SCAN's mean miss was 0.63 eV, or 56% of the measured shifts' mean size (59% in HSE06 and 52% in PBEsol). Of the 34 that were measured at 0.3 eV or more, it gave 33 the right sign and 1 almost no shift, but it gave the smaller shift of Si–H in silicon the wrong sign. All are lines of O, C, Si, Ge or As, so no metal's line was checked, and none was measured at a lone defect in a bulk crystal. They are of the same bond at a surface, at an interface or in a film, where its strain, screening and charge differ. Our shift was too large in 13 of the 14 where our defect was charged (mostly O–H), and too small in 15 of the 22 where it was neutral. On 6 shifts between two forms of a guest, mostly in heavily doped or implanted samples, r²SCAN's mean miss was 2.55 eV (89%), with every sign right. Most of that miss is from two shifts in SiO₂ between forms of opposite charge, which it made about 2.5 times too large.", "known_error": "In our tests in r²SCAN, a cell about twice as large moved 35 shifts at 16 charged defects by a mean 0.02 eV (1.5% of their mean size) and at most 0.08, and 12 shifts at 6 neutral ones by a mean 0.04 eV (6%) and at most 0.15, at a deep defect in silicon. A cutoff of 600 eV with harder PAW files for the light elements moved 20 shifts by a mean 0.01 eV (0.7%). Like atoms' core levels in the perfect cells differ by up to 0.04 eV, and mostly by under 0.01, so a shift of under 0.1 eV means little. Searching 61 defects again, with three times the random moves, found a lower state at 7 of their 183 stable charges (4%).", "notes": ["Mg's own line isn't given, as this defect is the reference for Mg's other forms in this crystal.", "In our tests on a few gas molecules, the frozen core of this PAW file for Si made Si 2p shifts about 10% larger than all-electron ΔSCF's in PySCF with bonds to F or Cl, and about 20% with bonds to O."], "lines": [{"line": "C 1s", "atom": "C2", "which": "the C whose bonds the defect changes most, or one of several such, which is on or near a site of its own, 2.1 Å from the nearest part of the defect", "neighbours_in_r²SCAN": "3 Si at 1.81 Å and 1 Mg at 2.08 Å", "Bader_charge_in_r²SCAN_e": -2.76, "against": "the line of C on the same kind of site in the perfect crystal", "shift_eV": {"r²SCAN": -2.02, "HSE06": -2.05, "PBEsol": -1.93}, "shift_from_the_mean_line_of_all_its_sites_eV": {"r²SCAN": -2.04, "HSE06": -2.07, "PBEsol": -1.96}, "agreement_between_methods": "The three methods agree on the sign. They span 0.12 eV, or 6% of their mean size.", "parts_in_r²SCAN_eV": {"initial_state": -2.03, "screening": 0.01}, "alignment_and_images_included_in_r²SCAN_eV": -0.69, "reference_sites_in_r²SCAN": [{"is_this_atom's": true, "share": 0.5, "neighbours": "4 Si at 1.88 to 1.90 Å", "Bader_charge_e": -2.73, "shift_from_the_mean_eV": -0.03}, {"share": 0.5, "neighbours": "4 Si at 1.89 Å", "Bader_charge_e": -2.73, "shift_from_the_mean_eV": 0.03}]}, {"line": "Si 2p", "atom": "Si6", "which": "of the Si at and around the defect, the one with the largest initial-state shift, which is on or near a site of its own, 3.1 Å from the nearest part of the defect", "neighbours_in_r²SCAN": "4 C at 1.81 to 1.91 Å", "Bader_charge_in_r²SCAN_e": 2.74, "against": "the line of Si on the same kind of site in the perfect crystal", "shift_eV": {"r²SCAN": -0.97, "HSE06": -0.98, "PBEsol": -0.95}, "shift_from_the_mean_line_of_all_its_sites_eV": {"r²SCAN": -0.95, "HSE06": -0.96, "PBEsol": -0.93}, "agreement_between_methods": "The three methods agree on the sign. They span 0.03 eV, or 3% of their mean size.", "parts_in_r²SCAN_eV": {"initial_state": -0.98, "screening": 0.01}, "alignment_and_images_included_in_r²SCAN_eV": -0.68, "reference_sites_in_r²SCAN": [{"share": 0.5, "neighbours": "4 C at 1.88 to 1.89 Å", "Bader_charge_e": 2.74, "shift_from_the_mean_eV": -0.02}, {"is_this_atom's": true, "share": 0.5, "neighbours": "4 C at 1.89 to 1.90 Å", "Bader_charge_e": 2.73, "shift_from_the_mean_eV": 0.02}]}], "structure_in_r²SCAN": {"shape": "One Mg lies on a 4-fold site of Si, with 4 C at 2.08 to 2.10 Å. The site of Si that holds Mg is of kind 1 of 2, which has 4 C at 1.88 to 1.89 Å in the perfect crystal.", "largest_force_eV_per_Å": 0.02, "triplet_above_the_closed_shell_at_this_structure_and_k_point_eV": 2.58, "nearest_and_most_shifted_atoms": {"columns": "atom, x, y and z (Å from the defect's middle), Bader charge (e), and initial-state shift (eV; C 1s and Si 2p) from its own site in the perfect crystal, or for one of the defect's own atoms from its reference", "rows": ["Mg1 0.000 0.000 0.000 +1.56 –", "C2 -1.707 0.980 -0.671 -2.76 -2.03", "C3 -0.003 -1.969 -0.671 -2.76 -2.02", "C4 1.711 0.987 -0.670 -2.76 -2.00", "C5 0.000 0.001 2.096 -2.75 -1.92", "Si6 -1.560 0.898 -2.478 +2.74 -0.98", "Si7 1.560 0.900 -2.478 +2.74 -0.97", "Si8 -0.001 -1.801 -2.478 +2.74 -0.98", "Si9 -1.557 2.649 0.007 +2.75 -0.98", "Si10 1.518 -2.673 0.007 +2.75 -0.98", "Si11 1.558 2.655 0.009 +2.75 -0.96", "Si12 -1.521 -2.678 0.006 +2.75 -0.96", "Si13 3.080 0.022 0.010 +2.75 -0.95", "Si14 -3.081 0.020 0.005 +2.75 -0.96", "Si15 -1.522 -0.878 2.555 +2.73 -0.92", "Si16 1.520 -0.877 2.559 +2.73 -0.92"]}, "primitive_cell_Å": ["3.0779 0.0000 0.0000", "-1.5390 2.6655 0.0000", "0.0000 0.0000 10.0772"], "supercell_matrix": [[0, 4, 0], [2, -1, -1], [-5, -2, 0]], "nearest_image_Å": 12.3}, "run_times": ["r²SCAN relaxation in VASP, with core levels and a triplet's single point (160 atoms): 731 s on 16 vCPUs (AMD EPYC).", "r²SCAN relaxation of the perfect cell in VASP, with core levels and Bader charges (160 atoms): 369 s on 16 vCPUs (AMD EPYC).", "r²SCAN single point in VASP, and its Bader charges in critic2, 2 runs (160 atoms): 202 to 228 s each on 16 vCPUs (AMD EPYC).", "r²SCAN single points without a core hole and with each, in VASP, from a semilocal warm-up, 3 runs (160 atoms): 379 to 752 s each on 16 vCPUs (AMD EPYC).", "HSE06 single point without a core hole, in VASP, from a semilocal warm-up, 2 runs (160 atoms): 651 to 671 s each on 16 vCPUs (AMD EPYC).", "HSE06 single point with a core hole, in VASP, from a semilocal warm-up, 6 runs (160 atoms): 397 to 755 s each on 16 vCPUs (AMD EPYC).", "PBEsol single points without a core hole and with each, in VASP, from a semilocal warm-up, 3 runs (160 atoms): 191 to 307 s each on 16 vCPUs (AMD EPYC).", "PBEsol single point without a core hole, in VASP, from a semilocal warm-up (160 atoms): 72 s on 16 vCPUs (AMD EPYC)."]}